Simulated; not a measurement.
{"formula": "Ag2ICl4", "space_group": "C2/m", "property": "electric field gradients and quadrupole couplings", "method": {"name": "r²SCAN+rVV10", "program": "dft", "known_error": "In our tests on 74 crystals, 83 quadrupole couplings of various elements lay typically 10% from the measured ones, and within 25% four times in five, though small ones can be far off."}, "notes": ["The gradients are for atoms at rest. Vzz is the tensor's principal value of largest size. A coupling is the size of eQVzz/h, for the isotope's tabulated quadrupole moment Q (Stone, IAEA, INDC(NDS)-0833, 2021). A site's number counts its element's sites in the structure's order.", "Spin–orbit coupling is left out, which can move the gradients at and beside I. In our tests it moved some heavy elements' by next to nothing, and Bi's in Bi₂Se₃ by over half."], "caution": "Some of these results are doubtful; see the notes after them.", "values": {"sites": {"Ag1": {"Vzz_1e21_V_per_m2": -2.87, "asymmetry": 0.49}, "Ag2": {"Vzz_1e21_V_per_m2": 2.34, "asymmetry": 0.82}, "I": {"Vzz_1e21_V_per_m2": 157, "asymmetry": 0.23, "isotope": "127I", "quadrupole_coupling_size_MHz": 2608, "highest_NQR_line_MHz": 774}, "Cl1": {"Vzz_1e21_V_per_m2": 8.28, "asymmetry": 0.83, "Vzz_axis": "along b", "isotope": "35Cl", "quadrupole_coupling_size_MHz": 16.4, "highest_NQR_line_MHz": 9.07}, "Cl2": {"Vzz_1e21_V_per_m2": 21.8, "asymmetry": 0.26, "Vzz_axis": "towards a neighbouring I", "isotope": "35Cl", "quadrupole_coupling_size_MHz": 43.1, "highest_NQR_line_MHz": 21.8}, "Cl3": {"Vzz_1e21_V_per_m2": -13.0, "asymmetry": 0.29, "Vzz_axis": "at 84° to its shortest bond (to Ag)", "isotope": "35Cl", "quadrupole_coupling_size_MHz": 25.7, "highest_NQR_line_MHz": 13.0}, "Cl4": {"Vzz_1e21_V_per_m2": -17.8, "asymmetry": 0.75, "Vzz_axis": "at 89° to its shortest bond (to I)", "isotope": "35Cl", "quadrupole_coupling_size_MHz": 35.2, "highest_NQR_line_MHz": 19.2}}}, "structure": {"cell": {"a": 18.167, "b": 3.878, "c": 12.524, "beta": 119.25}, "sites": [["Ag", "4i", 0.1048, 0, 0.2775], ["Ag", "4i", 0.3844, 0, 1.0458], ["I", "4i", 0.3031, 0, 0.3327], ["Cl", "4i", 0.066, 0, 0.8078], ["Cl", "4i", 0.2396, 0, 0.1055], ["Cl", "4i", 0.4113, 0, 0.8616], ["Cl", "4i", 0.3637, 0, 0.5676]], "relaxed_in": "r²SCAN+rVV10", "starting_structure": "a calculated one from the Alexandria database"}, "ground_state": {"method": "r²SCAN+rVV10", "program": "dft", "energy_above_hull_meV_per_atom": 58, "magnetic_order": "none"}, "notes_on_the_results": {"notes": ["By Löwdin's projections, Cl2's p orbital along the axis of Vzz holds 1.53 electrons, and the two across it 1.91 each on average; Cl3's p orbital along the axis of Vzz holds 1.97 electrons, and the two across it 1.79 each on average; Cl4's p orbital along the axis of Vzz holds 1.99 electrons, and the two across it 1.71 each on average. These counts move charge from anions to cations, so they compare only between sites with like neighbours, and to about 0.03 electron. In our tests such counts followed large changes of a gradient, but not always those of about 10%.", "At Ag1, Ag2 and I, a coarser mesh of k-points may change the gradient by up to a quarter, or by 0.04 × 10²¹ V/m² where it is small.", "Where the asymmetry is near 1, Vzz's sign and axis say little.", "The remaining notes are on the crystal's structure and ground state.", "The crystal's relaxation moved far from the starting structure.", "By the formula's charges, there are holes on its Ag or its anions, which r²SCAN+rVV10 may spread too far. So the real crystal may have moments or a gap, as most other salts with such holes do in our calculations."]}, "run_times": {"this_property": ["r²SCAN+rVV10 single point with electric field gradients, 2 runs (14 atoms): 10 s (240 k-points) and 17 s (480 k-points) on 16 vCPUs (AMD EPYC).", "r²SCAN+rVV10 single point (14 atoms, 240 k-points): 38 s on 16 vCPUs (Intel Xeon).", "Together these used 17 vCPU-minutes."]}}